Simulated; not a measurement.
{"formula": "Ta4SiC2", "space_group": "Cmcm", "property": "optical response and colour of a metal", "method": {"name": "r²SCAN", "program": "dft", "known_error": "In our tests on 21 metals, its reflectance near 633 nm missed the measured one by 4 percentage points in the median, but by 19 to 28 in copper, TiN and AuAl₂, and in an earlier test by 38 in VN."}, "notes": ["The spectrum is that of independent particles, without local fields or spin–orbit coupling. The free electrons' damping isn't calculated, but taken as 0.1 eV. The transitions between bands are smeared by 0.1 eV, and their lifetimes, which would smooth peaks and dips, are left out.", "A reflectance is a flat surface's at normal incidence, and the colour is that of its mirror reflection in daylight. They and ε are means over polarisations. The film is free-standing and has that mean ε, and the sunlight is AM1.5G. The sphere is far smaller than the wavelength, and a value for a range is a mean over photon energy.", "The lowest plasmon is taken as the first energy at which ε₁ rises through zero with an ε₂ under 2, or under 5 if that zero is sharp. The strongest peak of energy loss can lie far higher. Over 8 eV ε₁ often grazes zero, so the plasmon can be many eV wide, and another zero could have counted. Its energy hasn't been tested against measurement."], "values": {"unscreened_plasma_energy_of_free_electrons_eV": 3.04, "least_unscreened_plasma_energy_over_polarisations_eV": 2.89, "polarisation_of_plasmon_and_onset": "along a", "lowest_plasmon_eV": 22.35, "interband_onset_eV": null, "reflectance_percent": {"450 nm": 51, "550 nm": 56, "633 nm": 56, "650 nm": 56}, "permittivity_at_633_nm": {"ε1": 3.1, "ε2": 26}, "interband_ε2": {"0.5 eV": 80, "0.75 eV": 66, "1 eV": 48, "1.25 eV": 35, "1.5 eV": 25, "2 eV": 26, "3 eV": 15, "5 eV": 12}, "colour_CIELAB": {"L*": 79, "a*": -2, "b*": 5, "C*": 5}, "sunlight_absorbed_by_an_opaque_piece_percent": 41, "daylight_through_a_10_nm_film_percent": 19, "width_of_hyperbolic_range_eV": 0.0, "absorption_of_a_small_sphere_in_water_um2_per_um3": {"400 to 700 nm": 13, "700 to 1350 nm": 4.2}, "mean_interband_ε2_from_800_to_2500_nm": 50}, "structure": {"cell": {"a": 3.283, "b": 10.399, "c": 11.01}, "sites": [["Ta", "4a", 0, 0, 0], ["Ta", "4c", 0, 0.4236, 0.25], ["Ta", "8f", 0, 0.2681, 0.6107], ["Si", "4c", 0, 0.1063, 0.25], ["C", "8f", 0, 0.363, 0.0622]], "relaxed_in": "r²SCAN", "starting_structure": "a calculated one from the Alexandria database"}, "ground_state": {"method": "r²SCAN", "program": "dft", "energy_above_hull_meV_per_atom": 65, "magnetic_order": "none"}, "notes_on_the_results": {"notes": ["The free electrons' plasma energy is 3.04 eV (3.3 along a, 2.9 along b and 2.9 along c). The plasmon is given for light polarised along a, where the crystal conducts best. That polarisation's ε₁ first rises through zero at 0.31 eV, but with an ε₂ of 105 that is too damped to count as a plasmon. The lowest zero that is sharp, or has little loss, is the plasmon at 22.35 eV.", "Up to 8 eV, the mean ε₂ of the transitions between bands has a local peak of 81 at 0.6 eV. For light polarised along a, the ε₂ of the transitions between bands is already over 1 at 0.3 eV, the lowest energy that is looked at, so no onset is given. A clear window, in which it stays under 1 just above the plasmon, is looked for only where the plasmon lies under 5 eV.", "At 633 nm, by axis, ε is 1.1 + 19i along a, −2.0 + 26i along b and 10 + 33i along c. Depending on the polarisation, it reflects 52% along a, 59% along b and 58% along c, a contrast of 7 points.", "The absorption of a small sphere of it in water has no strong, clear peak between 0.5 and 5 eV, but rises to 43 μm² per μm³ by 5 eV. The sphere's plasmon needs ε₁ near −3.5 and a small ε₂.", "From 0.71 eV to 3.70 eV, ε₁ is negative for one polarisation and positive for another, and that is the widest of several such stretches. But to count as hyperbolic it has to be larger in size than ε₂ in both, and no such range is 0.05 eV wide. Within that stretch it comes nearest at 1.40 eV, where ε is −16 + 26i along a, −2.5 + 34i along b and 15 + 23i along c."]}, "run_times": {"this_property": ["r²SCAN single point with independent-particle optics (14 atoms, 324 k-points, 99 empty bands): 36 min on 4 vCPUs (AMD EPYC)."]}}